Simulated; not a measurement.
{"molecule": "La(OH)(OiPr)2", "what": "The cross section and rate for the ionisation of hydroxodiisopropoxolanthanum by electrons, with its polarisability, in the gas", "formula": "C6H15LaO3", "ligands": {"OH": "hydroxo", "OiPr": "isopropoxo"}, "about": "Each species is calculated as one molecule in vacuum, in its lowest form found. Molecules are chosen to fill series, and some have never been made.", "series": ["The ions of M(OH)(OiPr)2, in the gas", "The ions of La(OiPr)2X, in the gas", "The ions of La(OH)X2, in the gas"], "method": {"structure": "The lowest form found of the neutral, a singlet, from starts that the learned potential OrbMol-v2 proposed. It was relaxed in ωB97X-D3(BJ), in PySCF.", "cross_section": "The binary-encounter-Bethe (BEB) model of Kim and Rudd (Phys. Rev. A 50, 3954), a formula with no fitted constant, on the binding and kinetic energies of Hartree–Fock orbitals from PySCF 2.15.1. Those are in def2-TZVP. The level with the largest share (96%) of the orbital that ωB97X-D3(BJ)'s ion lacks is moved to ωB97M-V's vertical ionisation energy, as is any that lies above that, and the others keep Hartree–Fock's energies, which are often too deep. The rates depend strongly on those levels, so they're rougher than the peak. It's the total over all the ions that a collision gives, but leaves out excitation followed by autoionisation. Orbitals of like energies are listed together. Atoms beyond Ne have that basis uncontracted, and SBKJC core potentials, after Huo and Kim (Chem. Phys. Lett. 319, 576). Ionisation from those cores is left out.", "on_G₀W₀'s_levels": "The same sum, on ωB97X-D3(BJ)'s orbitals in that basis, with their binding energies from PySCF's G₀W₀ (density-fitted, by analytic continuation), and with no level moved. Each estimates a band of the photoelectron spectrum, without spin–orbit coupling, though beyond about 20 eV a real band often breaks up into satellites. Levels that DFT puts deeper than 40 eV only keep DFT's energies, and are marked so. A level's make-up is Löwdin's, in the free atoms' orbitals.", "dipole_and_polarisability": "ωB97M-V without its VV10 term, in PySCF, with all electrons in x2c-TZVPPall and diffuse functions. The polarisability is the electronic part alone, from the dipole in small static fields."}, "checks_against_measurements": ["On 1 measured peak cross section of a transition metal's compound, BEB on Hartree–Fock's levels is off by 0.30 Å² (2.0%), but that is too few to judge. BEB on G₀W₀'s levels is off by 9.7%.", "The rates, and the cross sections away from the peak, aren't checked.", "On 23 measured first photoelectron bands of transition metals' compounds (mostly closed shells), G₀W₀ is off by a mean of 0.25 eV (2.6%) and at most 0.7 eV, which passes the limit of 5% that was set beforehand. Their deeper levels aren't checked.", "On 16 measured polarisabilities (of hydrides, halides, three metallocenes and OsO4), ωB97M-V is off by a mean of 0.31 Å³ (3.6%), which passes the limit of 6% that was set beforehand, as do its trends. It had no case like this one, so this counts as unchecked."], "doubts": ["Some of these results are doubtful; see the notes after them."], "vertical_ionisation_energy_eV": {"ωB97M-V": 9.01, "PBE0-D3(BJ)": 8.55, "r²SCAN-D4": 8.16, "B2GP-PLYP-D3(BJ)": 9.12}, "Hartree–Fock_orbitals_[binding_eV,kinetic_eV,electrons]": [[10.6, 51.1, 2], [10.7, 51.2, 6, "moved to the ionisation energy"], [12.0, 55.1, 4], [13.2, 35.0, 6], [13.4, 34.7, 2], [13.8, 41.2, 4], [14.2, 26.9, 4], [15.5, 34.6, 4], [15.8, 35.6, 4], [16.2, 45.4, 2], [16.9, 31.5, 4], [20.5, 39.0, 4], [24.9, 35.0, 4], [26.3, 36.0, 4], [27.2, 27.1, 2], [28.1, 33.0, 4], [33.9, 69.6, 2], [35.0, 65.3, 4], [48.1, 17.2, 2], [305.3, 436.0, 12], [557.4, 794.4, 6]], "BEB_cross_section_Å²": {"10 eV": 0.365, "12 eV": 1.26, "15 eV": 3.57, "20 eV": 9.11, "30 eV": 17.3, "50 eV": 24.8, "70 eV": 26.8, "100 eV": 26.4, "200 eV": 21.4, "500 eV": 12.8, "1000 eV": 7.77}, "its_peak": {"eV": 79, "Å²": 26.9}, "BEB_rate_coefficient_for_Maxwellian_electrons_m³_per_s": {"kT = 2 eV": {"value": 7e-16, "with_the_methods'_highest_and_lowest_ionisation_energies": [6.7e-16, 1.1e-15]}, "kT = 3 eV": {"value": 5.3e-15, "with_the_methods'_highest_and_lowest_ionisation_energies": [5.1e-15, 6.9e-15]}, "kT = 5 eV": {"value": 3.4e-14, "with_the_methods'_highest_and_lowest_ionisation_energies": [3.3e-14, 3.9e-14]}, "kT = 10 eV": {"value": 1.8e-13, "with_the_methods'_highest_and_lowest_ionisation_energies": [1.7e-13, 1.9e-13]}}, "on_G₀W₀'s_levels": {"G₀W₀_levels_[binding_eV,kinetic_eV,electrons,make-up]": [[9.3, 55.0, 6, "69% O 2p"], [9.5, 52.3, 2, "63% O 2p"], [10.5, 55.3, 4, "88% O 2p"], [12.4, 34.6, 8, "51% C 2p, 33% H 1s"], [12.7, 42.9, 4, "41% C 2p, 31% O 2p"], [13.5, 27.5, 4, "59% C 2p, 38% H 1s"], [14.3, 32.5, 2, "62% C 2p"], [14.3, 39.0, 2, "46% C 2p, 26% O 2p"], [14.5, 43.4, 2, "40% O 2p, 28% C 2p"], [14.8, 36.2, 4, "48% C 2p, 20% H 1s"], [15.6, 31.4, 4, "55% C 2p, 20% H 1s"], [18.5, 40.0, 4, "29% C 2p, 28% H 1s"], [22.1, 35.8, 4, "48% C 2s, 33% H 1s"], [23.3, 42.7, 4, "38% C 2s"], [24.7, 34.9, 2, "65% La 5p"], [25.2, 30.0, 2, "61% La 5p"], [25.3, 25.8, 2, "90% La 5p"], [29.2, 64.9, 4, "62% O 2s"], [29.5, 62.1, 2, "58% O 2s"], [43.3, 17.3, 2, "97% La 5s", "DFT's"], [279.4, 435.5, 12, "99% C 1s", "DFT's"], [521.2, 793.8, 6, "100% O 1s", "DFT's"]], "BEB_cross_section_Å²": {"10 eV": 0.272, "12 eV": 1.43, "15 eV": 4.6, "20 eV": 11.1, "30 eV": 20.3, "50 eV": 28.2, "70 eV": 30.1, "100 eV": 29.5, "200 eV": 23.6, "500 eV": 14.0, "1000 eV": 8.49}, "its_peak": {"eV": 76, "Å²": 30.1}, "BEB_rate_coefficient_for_Maxwellian_electrons_m³_per_s": {"kT = 2 eV": 8.1e-16, "kT = 3 eV": 6.4e-15, "kT = 5 eV": 4e-14, "kT = 10 eV": 2.1e-13}, "agreement": "Its first level, at 9.27 eV, is 3% above ωB97M-V's vertical ionisation energy. Its peak is 12% above that on Hartree–Fock's levels, and its rate at kT = 3 eV is 20% above theirs."}, "in_ωB97M-V": {"dipole_moment_D": 2.44, "mean_polarisability_Å³": 19.8}, "atoms_in_ωB97X-D3(BJ)_Å": "La 0.000 0.000 0.000; O 0.438 -0.908 -1.950; H 0.764 -1.313 -2.753; C 2.237 -1.852 2.955; C 0.710 -1.925 2.903; C 0.077 -1.291 4.142; O 0.240 -1.296 1.744; H 2.640 -2.373 3.838; H 2.561 -0.798 2.997; H 2.672 -2.313 2.054; H 0.418 -2.995 2.876; H 0.363 -0.227 4.207; H 0.402 -1.795 5.067; H -1.021 -1.350 4.084; C 2.406 2.763 1.981; C 1.613 3.090 0.715; C 2.531 3.477 -0.444; O 0.810 1.999 0.357; H 1.724 2.478 2.797; H 3.087 1.916 1.790; H 3.011 3.622 2.316; H 0.955 3.957 0.937; H 3.141 4.362 -0.198; H 3.211 2.642 -0.682; H 1.937 3.702 -1.343", "notes_on_the_results": {"doubts": ["In PBE0-D3(BJ), La(OH)(OiPr)2⁺ at the neutral's structure slid away from the electronic state that it started in."]}, "run_times": ["ωB97X-D3(BJ) relaxations of a neutral species, with its vibrations, and its single points in four functionals and with spin–orbit coupling, and its ions at that structure, its Hartree–Fock orbitals and its dipole in small fields, in PySCF (25 atoms): 1,874 s on 16 vCPUs (AMD EPYC).", "ωB97X-D3(BJ) single points of a neutral and its cation, with the neutral's Hartree–Fock orbitals and G0W0 levels, in PySCF (25 atoms): 217 s on 16 vCPUs (Intel Xeon)."]}